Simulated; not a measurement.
{"formula": "UCo3", "space_group": "R-3m", "property": "plasma frequency and Fermi velocity", "method": {"name": "r²SCAN", "program": "The DFT code and BoltzTraP2 26.3.1", "known_error": "In our tests on 28 metals, its plasma frequencies missed the measured ones by 13% in the median and were mostly too high, most of all in the magnets Fe and FeSn, at 1.7 and 2.6 times the measured."}, "notes": ["BoltzTraP2 interpolated the bands from 144 irreducible k-points. The sums over the Fermi surface are at 300 K, without spin–orbit coupling. The plasma frequency is Drude's, unscreened. All electrons are taken to have one mean free path λ, which isn't calculated. Correlations that make electrons heavier are left out.", "In reality an actinide's 5f bands are much changed by spin–orbit coupling and by correlation, which are left out, so these figures are only a rough guide wherever those bands reach the Fermi level.", "These are the figures of the magnetic order that is given, and can change much with that order.", "The remaining notes are on the crystal's structure and ground state.", "A real form can lie above another if it is made at high pressure or temperature. DFT can also misrank two forms, as r²SCAN puts rutile above anatase, and hcp Co above bcc.", "r²SCAN puts the magnetic metals Cr, Fe and Co too low in energy beside many of their compounds, so one that has been made can seem unstable, most of all where that element is among its competing phases.", "A partly filled 5f shell has several states in r²SCAN, and a calculation can end in one that is up to 0.1 eV per atom above the lowest, with another gap and another ranking of the magnetic orders. In our tests, r²SCAN's volumes for metals with moments on uranium ran from 4% too small to 7% too large.", "DFT can miss strong correlation in the 5f bands of uranium, so the real states at the Fermi level may be quite different.", "r²SCAN can give a metal moments that are too large, or that the real one lacks, and can choose the wrong order."], "caution": "The crystal's structure or ground state is in some doubt; see the notes after the results.", "structure": {"cell": {"a": 4.775, "c": 25.173}, "sites": [["U", "3a", 0, 0, 0], ["U", "6c", 0, 0, 0.1388], ["Co", "3b", 0, 0, 0.5], ["Co", "6c", 0, 0, 0.3337], ["Co", "18h", 0.1663, 0.8337, 0.415]], "relaxed_in": "r²SCAN", "starting_structure": "a calculated one from the Materials Project"}, "values": {"plasma_frequency_eV": 2.49, "rms_fermi_velocity_1e5_m_per_s": 1.74, "resistivity_times_mean_free_path_1e-16_ohm_m2": 17.5, "lowest_plasma_frequency_eV": 2.17, "highest_plasma_frequency_eV": 3.04, "resistivity_times_mean_free_path_along_best_axis_1e-16_ohm_m2": 13.2, "resistivity_times_mean_free_path_along_worst_axis_1e-16_ohm_m2": 20.9, "spin_polarisation_of_current_percent": 57}, "ground_state": {"method": "r²SCAN", "program": "dft", "energy_above_hull_meV_per_atom": 10, "magnetic_order": "ferrimagnetic"}, "notes_on_the_results": {"notes": ["The plasma frequency is 2.17 eV in the ab plane and 3.04 along c, with a root mean square of 2.49.", "The resistivity times λ is 20.9 × 10⁻¹⁶ Ω m² in the ab plane and 13.2 along c, with a harmonic mean of 17.5.", "The mean plasma frequency is 2.21 eV for the majority spin and 1.16 eV for the minority spin, which add in squares. In these sums the two spins have 0.27 and 0.82 states per eV and atom, with root-mean-square velocities of 3.10 and 0.93 × 10⁵ m/s. With one relaxation time, the current's spin polarisation is 57%, in favour of the majority spin.", "The remaining notes are on the crystal's structure and ground state.", "The crystal lies 10 meV per atom above another structure of this formula, one built by analogy with a form of PaCo₃, in space group Pm-3m.", "The ground state's moments on uranium are the spins alone, without the orbital moments that spin–orbit coupling brings. The real moments on uranium, and their order, may be quite different, and in many such metals they vanish."]}, "run_times": {"this_property": ["r²SCAN single point with band energies, 3 runs (12 atoms, 578 k-points, spin-polarised): from 71 s (bands at 58 k-points) to 92 s (bands at 320 k-points) on 16 vCPUs (AMD EPYC), summing to 3.9 min.", "BoltzTraP2, band interpolation and Boltzmann transport, 2 runs (12 atoms, 25 bands): 6 s (58 irreducible k-points) and 7 s (144 irreducible k-points) on 4 vCPUs (AMD EPYC).", "Together these used 64 vCPU-minutes."]}}